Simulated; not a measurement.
{"formula": "CaPbMnBr6", "space_group": "P-31c", "property": "orbital make-up of the electronic states", "method": {"name": "r²SCAN+U+rVV10 (U = 1.7 eV on Mn), with Löwdin's projections of the states", "program": "our DFT code", "known_error": "In our tests on eleven compounds of Cr to Ni, VASP's U, which acts on other orbitals than our DFT code's, gave the d states 1 to 9 points more of the valence edge, in one made the lowest empty state another band's, and moved the d states' centre up by up to 0.4 eV and the anion's p down by up to 0.6 in the five where those were compared, while another choice of orbitals often changes a share by 10 to 60% of itself."}, "notes": ["Our DFT code projects the states on free atoms' orbitals, made orthogonal by Löwdin's method, and our own script averages over energy, so counts and shares are approximate.", "A shell's centre is the mean energy of the middle 80% of its filled states, over all its element's atoms, and its marks are the means around their 10% and 90% points. Its count includes its share of the bonds, so a formally empty shell has one too.", "Energies are from the valence-band top, and states are counted down to −12 eV, or −17 for Pb 6s, Pb 6p and Br 4p. A shell may have gaps between its marks, so its centre is a mean and needn't be a level. Weight in a distant band can pull a mark far out, and the centre too.", "The U lowers the filled states of the shell that it acts on and raises the empty ones, so these figures depend on its size.", "The shares of the highest filled and the lowest empty state are means over any states that are degenerate with them. Those within 0.3 eV can differ, since a flatter band nearby can outweigh that state.", "The rest of the states lies in shells that aren't named, such as most elements' outer s, or in no orbital, as between the atoms. Most metals' empty p shells aren't projected on, so their neighbours' counts and shares take in part of that weight.", "The empty d shell of Ca is projected on for the shares, and not for the counts.", "The d shell of Ca is wide enough to take in part of the neighbours' states, so its weight in the filled states can be too high.", "These states are calculated without spin–orbit coupling, which would split Br 4p and Pb 6p.", "The remaining notes are on the crystal's structure and ground state.", "In our tests on five chlorides and bromides, the gap in r²SCAN with a U was up to 1.5 eV too narrow.", "With spin–orbit coupling a gap in r²SCAN+U+rVV10 is usually too narrow, so it needn't be nearer the real one than the gap without.", "r²SCAN+U+rVV10 can choose the wrong magnetic order, or give one to a crystal that really has none."], "structure": {"cell": {"a": 7.121, "c": 12.899}, "sites": [["Ca", "2c", "1/3", "2/3", 0.25], ["Pb", "2b", 0, 0, 0], ["Mn", "2d", "2/3", "1/3", 0.25], ["Br", "12i", 0.0193, 0.3645, 0.6288]], "relaxed_in": "r²SCAN+U+rVV10 (U = 1.7 eV on Mn)", "starting_structure": "a calculated one from the Alexandria database"}, "values": {"filled_shells": {"Pb 6s": {"electrons_per_atom": 2.0, "centre_eV": -6.57, "lower_mark_eV": -7.7, "upper_mark_eV": -0.9}, "Pb 6p": {"electrons_per_atom": 1.3, "centre_eV": null, "lower_mark_eV": null, "upper_mark_eV": -1.6}, "Mn 3d": {"electrons_per_atom": 5.2, "centre_eV": -3.19, "lower_mark_eV": -3.9, "upper_mark_eV": -1.0}, "Br 4p": {"electrons_per_atom": 5.6, "centre_eV": -1.76, "lower_mark_eV": -3.3, "upper_mark_eV": -0.6}}, "shares_within_0.3_eV_of_the_valence_band_top_percent": {"Br 4p": 74, "Mn 3d": 16, "Pb 6s": 6, "Pb 6p": 1, "Ca 3d": 1, "the rest": 1}, "shares_within_0.3_eV_of_the_conduction_band_bottom_percent": {"Pb 6p": 51, "Mn 3d": 17, "Br 4p": 7, "Ca 3d": 5, "the rest": 20}, "shares_of_the_highest_filled_state_percent": {"Br 4p": 73, "Mn 3d": 17, "Pb 6s": 7, "Ca 3d": 1, "Pb 6p": 1, "the rest": 1}, "shares_of_the_lowest_empty_state_percent": {"Pb 6p": 52, "Mn 3d": 14, "Br 4p": 5, "Ca 3d": 4, "the rest": 24}}, "ground_state": {"method": "r²SCAN+U+rVV10", "program": "our DFT code", "energy_above_hull_meV_per_atom": 31, "magnetic_order": "antiferromagnetic"}, "notes_on_the_results": {"notes": ["Part of Pb 6p lies far down, among the s bands, which pull its lower mark down to −14.0 eV, and can pull its centre too, which comes out at −4.07 eV, so neither is given as a value.", "The remaining notes are on the crystal's structure and ground state.", "The spins lie 7.1 Å or more apart and hardly couple, so they would be paramagnetic at all but the lowest temperatures."]}, "run_times": {"this_property": ["Our DFT code, r²SCAN+U+rVV10 single point with density of states, 2 runs (18 atoms, 48 k-points, 405-point k-mesh for the density of states, spin-polarised): 2.0 to 2.4 min each on 16 vCPUs (Intel Xeon).", "Of these, the runs added for the analysis of the shells (methods run: r²SCAN+U+rVV10) used 33 vCPU-minutes.", "Of these, the runs added for the analysis of the band edges (methods run: r²SCAN+U+rVV10) used 38 vCPU-minutes.", "A calculation may also rest on runs that weren't added for it."]}}